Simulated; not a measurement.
{"formula": "SrPbHf2O6", "space_group": "Imm2", "property": "refractive index and optical absorption", "method": {"name": "r²SCAN by independent particles, moved to HSE06's gap, without excitons, local fields, phonons or spin–orbit coupling", "program": "dft", "known_error": "In our tests on 54 crystals with direct gaps over 1.2 eV, it missed the refractive index measured below the gap by 3% on average, while Abbe numbers were about a quarter too high, and absorption near the edge was often only half the measured."}, "notes": ["If p, d or f levels of Pb form a band edge, spin–orbit coupling mixes them, which can shrink the spread between polarisations.", "The onsets share the error of HSE06's gap. In our tests on 56 compounds of Tl, Pb or Bi, HSE06 without spin–orbit coupling missed the measured gap by 0.5 eV on average, and was usually too wide.", "Coordinates of k are in the reciprocal axes of the conventional cell.", "The remaining notes are on the crystal's structure and ground state.", "The gap in r²SCAN is typically 20 to 30% too narrow, by our tests.", "With spin–orbit coupling a gap in r²SCAN is usually too narrow, so it needn't be nearer the real one than the gap without."], "caution": "Some of these results are doubtful; see the notes after them.", "values": {"refractive_index_at_long_wavelengths": 2.16, "electronic_permittivity": 4.68, "refractive_index_at_589_nm": 2.22, "refractive_index_at_589_nm_by_polarisation": {"along a": 2.21, "along b": 2.23, "along c": 2.23}, "birefringence_at_long_wavelengths": 0.013, "birefringence_at_589_nm": 0.014, "abbe_number": 28, "onset_of_direct_absorption_at_1_per_μm_eV": 4.83, "onset_above_band_gap_eV": 0.19, "onset_of_direct_absorption_at_10_per_μm_eV": 5.02, "direct_absorption_at_589_nm_per_μm": 0, "efficiency_of_an_ideal_solar_cell_0.5_μm_thick_by_direct_absorption_percent": 0.0}, "structure": {"cell": {"a": 5.807, "b": 8.143, "c": 5.84}, "sites": [["Sr", "2a", 0, 0, 0], ["Pb", "2b", 0, 0.5, 0.0285], ["Hf", "4d", 0, 0.2491, 0.5077], ["O", "2a", 0, 0, 0.428], ["O", "2b", 0, 0.5, 0.5719], ["O", "8e", 0.2504, 0.2083, 0.7551]], "relaxed_in": "r²SCAN", "starting_structure": "a calculated one, made by putting other elements into a structure from the Materials Project or the Crystallography Open Database and relaxing it with the learned potential PET-OMat"}, "ground_state": {"method": "r²SCAN", "program": "dft", "energy_above_hull_meV_per_atom": 14, "magnetic_order": "none"}, "notes_on_the_results": {"notes": ["Every transition is moved up by 0.66 eV, which makes the least direct gap 4.83 eV, as in HSE06. The band gap in HSE06 is 4.64 eV, and without phonons nothing is absorbed between the two.", "The transition across r²SCAN's least direct gap, at the zone-boundary point k = (0.5, 0.5, 0), is allowed: its Kane energy 2|p|²/m is 1.55 eV, as a mean over polarisations (3.4 along a, 1.3 along b and 0.00 along c).", "Some polarisation reaches 1 per μm at 4.83 eV, and at 5.14 eV all of them do, a spread of 0.31 eV. By axis, it is first reached at 4.83 eV along a, 4.83 eV along b and 5.14 eV along c.", "Up to 12 eV, the mean ε₂, smoothed by 0.1 eV, has a peak of 8.4 at 7.4 eV.", "Spin–orbit coupling, which is left out, narrows the least direct gap by 0.49 eV, and may move the onsets by as much."]}, "run_times": {"this_property": ["HSE06 single point with band energies (10 atoms, 48 k-points, bands at 5 k-points): 16 s on 16 vCPUs (AMD EPYC).", "r²SCAN single point with independent-particle optics (10 atoms, 5×5×5 k-mesh, 102 bands, k·p interpolation between the k-points): 70 s on 4 vCPUs (Intel Xeon).", "r²SCAN single point with independent-particle optics (10 atoms, 5×5×5 k-mesh, 1 k-point for the optics, 33 empty bands): 28 s on 4 vCPUs (Intel Xeon).", "Together these used 11 vCPU-minutes."]}}